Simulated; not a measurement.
{"formula": "PrSbO4", "space_group": "P2_1/c", "property": "phonon spectrum", "method": {"name": "harmonic phonons by finite displacements in r²SCAN", "program": "Our DFT code for the forces and phonopy 4.13 for the interpolation, with our own scripts for the force constants and sums", "known_error": "In our tests of r²SCAN on insulators without moments, the highest optical frequency at Γ, without any longitudinal shift, was typically 1.3% from the measured one (91 crystals) and the entropy at 298 K 1.2% (62), with nine in ten within about 6 and 4%, but one soft polar mode was 30% too low."}, "notes": ["The force constants are from frozen waves at 8 distinct wavevectors, on a superlattice that is at least 11 Å across.", "The LO–TO splitting is from Born charges and ε∞ found by perturbation theory in our DFT code with r²SCAN.", "The optical frequencies at Γ are without the shift of the longitudinal modes.", "The sums over the modes are given whether or not the crystal survives to each temperature, and leave out anharmonicity and thermal expansion.", "The sums also lack the part of the 4f electrons that are held in the core.", "An instability between the calculated wavevectors could be missed, as could a weak one to a uniform strain.", "The Debye temperature is that of a Debye spectrum with the same mean frequency, and can lie far from the usual one, which rests on the sound waves.", "The dispersion's lines are in the reciprocal axes of the conventional cell, and run from Γ up to the wave that doubles the primitive cell. A point with * is interpolated, which is least sure for the lowest branches, and can make a real mode imaginary. At ζ = 0 the longitudinal modes have their shift for that direction.", "Wavevectors q are in the reciprocal axes of the conventional cell.", "Our tests of these vibrations against measurement had no crystal with a partly filled 4f shell in the core.", "The values leave out spin–orbit coupling.", "The remaining notes are on the crystal's structure and ground state.", "Pr is calculated as trivalent, with its 4f electrons held in the core, so their moment and levels are left out. Its PAW file is pslibrary's, regenerated with an added f projector that was set by agreement with VASP.", "Pr's filled 4f level can really lie above the anions' bands, and narrow the gap greatly.", "The gap in r²SCAN is usually too narrow, unless a real 4f level lies inside it.", "The ground state's values with spin–orbit coupling are our DFT code's without it, plus the changes that VASP finds in r²SCAN, since our DFT code can't add it with our PAW files that hold 4f electrons in the core."], "caution": "The crystal's structure or ground state is in some doubt; see the notes after the results.", "structure": {"cell": {"a": 7.696, "b": 5.564, "c": 7.724, "beta": 100.81}, "sites": [["Pr", "4e", 0.1532, 0.2262, 0.4014], ["Sb", "4e", 0.3361, 0.7322, 0.1999], ["O", "4e", 0.1212, 0.5246, 0.1735], ["O", "4e", 0.1721, 0.5052, 0.6321], ["O", "4e", 0.333, 0.6472, 0.9467], ["O", "4e", 0.4412, 0.0872, 0.7936]], "relaxed_in": "r²SCAN", "starting_structure": "a calculated one from the Materials Project"}, "values": {"has_imaginary_modes": false, "highest_frequency_cm-1": 773, "optical_frequencies_at_gamma_cm-1": [63, 85, 96, 102, 103, 110, 137, 142, 146, 147, 150, 150, 158, 167, 168, 180, 190, 191, 211, 213, 213, 221, 225, 229, 268, 270, 276, 276, 291, 297, 304, 304, 312, 333, 334, 343, 350, 364, 366, 374, 374, 399, 404, 421, 427, 435, 440, 450, 450, 470, 487, 509, 529, 532, 550, 559, 562, 595, 610, 648, 657, 674, 675, 677, 693, 718, 738, 753, 756], "highest_longitudinal_frequency_at_gamma_cm-1": 773, "frequencies_at_zone_boundary_cm-1": {"q = (1/2, 0, 0)": [16, 55, 67, 75, 96, 97, 103, 114, 122, 125, 138, 139, 147, 150, 156, 159, 161, 171, 179, 189, 195, 209, 214, 215, 225, 230, 232, 263, 278, 278, 282, 283, 289, 293, 307, 324, 332, 341, 349, 351, 357, 358, 372, 374, 405, 420, 421, 440, 442, 451, 458, 468, 481, 488, 519, 522, 538, 561, 568, 569, 582, 629, 648, 662, 669, 680, 683, 717, 717, 752, 757, 760], "q = (0, 0, 1/2)": [53, 53, 82, 82, 89, 89, 108, 108, 124, 124, 133, 133, 160, 160, 162, 162, 171, 171, 186, 186, 190, 190, 207, 207, 232, 232, 241, 241, 262, 262, 282, 282, 292, 292, 326, 326, 334, 334, 351, 351, 362, 362, 402, 402, 415, 415, 426, 426, 442, 442, 453, 453, 480, 480, 537, 537, 553, 553, 557, 557, 608, 608, 657, 657, 673, 673, 691, 691, 752, 752, 754, 754], "q = (1/2, 0, 1/2)": [63, 63, 92, 92, 97, 97, 107, 107, 120, 120, 131, 131, 151, 151, 165, 165, 179, 179, 186, 186, 194, 194, 206, 206, 230, 230, 237, 237, 265, 265, 280, 280, 294, 294, 325, 325, 338, 338, 343, 343, 360, 360, 399, 399, 407, 407, 425, 425, 438, 438, 477, 477, 480, 480, 528, 528, 533, 533, 583, 583, 611, 611, 636, 636, 680, 680, 695, 695, 748, 748, 755, 755], "q = (0, 1/2, 0)": [72, 72, 81, 81, 106, 106, 109, 109, 117, 117, 124, 124, 141, 141, 164, 164, 169, 169, 183, 183, 195, 195, 222, 222, 225, 225, 233, 233, 264, 264, 305, 305, 307, 307, 322, 322, 328, 328, 348, 348, 377, 377, 399, 399, 413, 413, 422, 422, 441, 441, 454, 454, 491, 491, 521, 521, 555, 555, 569, 569, 620, 620, 650, 650, 678, 678, 688, 688, 737, 737, 758, 758], "q = (0, 1/2, 1/2)": [72, 72, 78, 78, 97, 97, 116, 116, 126, 126, 135, 135, 156, 156, 160, 160, 179, 179, 183, 183, 204, 204, 214, 214, 215, 215, 243, 243, 260, 260, 303, 303, 313, 313, 319, 319, 331, 331, 336, 336, 377, 377, 397, 397, 406, 406, 418, 418, 444, 444, 446, 446, 502, 502, 508, 508, 568, 568, 573, 573, 618, 618, 639, 639, 677, 677, 678, 678, 750, 750, 757, 757], "q = (1/2, 1/2, 0)": [76, 76, 78, 78, 108, 108, 109, 109, 117, 117, 119, 119, 149, 149, 166, 166, 173, 173, 183, 183, 203, 203, 218, 218, 231, 231, 243, 243, 261, 261, 299, 299, 305, 305, 315, 315, 323, 323, 355, 355, 367, 367, 400, 400, 415, 415, 421, 421, 436, 436, 466, 466, 507, 507, 512, 512, 538, 538, 566, 566, 634, 634, 655, 655, 676, 676, 682, 682, 735, 735, 758, 758], "q = (1/2, 1/2, 1/2)": [76, 76, 81, 81, 100, 100, 114, 114, 135, 135, 141, 141, 159, 159, 160, 160, 180, 180, 183, 183, 203, 203, 207, 207, 227, 227, 241, 241, 264, 264, 302, 302, 304, 304, 316, 316, 331, 331, 338, 338, 376, 376, 380, 380, 411, 411, 414, 414, 442, 442, 464, 464, 506, 506, 510, 510, 563, 563, 572, 572, 624, 624, 632, 632, 676, 676, 681, 681, 753, 753, 753, 753]}, "dispersion_cm-1": {"(ζ, 0, 0)": {"ζ = 0": [0, 0, 0, 63, 85, 97, 102, 103, 127, 137, 142, 147, 150, 150, 158, 167, 168, 174, 180, 190, 191, 211, 213, 213, 221, 225, 229, 268, 273, 276, 276, 291, 297, 304, 312, 316, 333, 334, 343, 350, 364, 366, 374, 374, 404, 416, 421, 435, 440, 450, 450, 469, 470, 487, 522, 529, 532, 559, 562, 595, 610, 610, 648, 663, 674, 675, 677, 717, 718, 753, 756, 759], "ζ = 1/4*": [8, 32, 60, 72, 84, 86, 107, 109, 129, 131, 138, 140, 149, 157, 158, 163, 166, 173, 176, 187, 193, 209, 216, 216, 224, 227, 228, 266, 273, 276, 280, 290, 292, 298, 309, 325, 326, 340, 343, 354, 360, 363, 373, 373, 404, 418, 421, 438, 441, 451, 456, 468, 471, 488, 522, 534, 539, 539, 575, 581, 595, 621, 648, 662, 673, 678, 679, 717, 717, 752, 756, 760], "ζ = 1/2": [16, 55, 67, 75, 96, 97, 103, 114, 122, 125, 138, 139, 147, 150, 156, 159, 161, 171, 179, 189, 195, 209, 214, 215, 225, 230, 232, 263, 278, 278, 282, 283, 289, 293, 307, 324, 332, 341, 349, 351, 357, 358, 372, 374, 405, 420, 421, 440, 442, 451, 458, 468, 481, 488, 519, 522, 538, 561, 568, 569, 582, 629, 648, 662, 669, 680, 683, 717, 717, 752, 757, 760]}, "(0, ζ, 0)": {"ζ = 0": [0, 0, 0, 63, 86, 97, 102, 103, 110, 137, 142, 146, 147, 150, 158, 160, 168, 177, 180, 190, 191, 213, 213, 214, 222, 225, 229, 268, 270, 276, 286, 291, 297, 304, 304, 324, 334, 334, 343, 350, 364, 374, 374, 383, 399, 421, 422, 427, 435, 450, 450, 450, 487, 509, 529, 532, 549, 550, 559, 564, 595, 627, 648, 657, 674, 677, 693, 718, 719, 738, 756, 773], "ζ = 1/4*": [35, 59, 71, 77, 94, 101, 104, 105, 121, 123, 128, 139, 141, 145, 160, 161, 170, 171, 182, 184, 191, 209, 210, 221, 223, 225, 234, 252, 263, 274, 295, 295, 306, 313, 317, 321, 328, 330, 346, 350, 365, 376, 382, 401, 403, 418, 422, 430, 438, 441, 449, 454, 479, 510, 524, 527, 550, 553, 566, 569, 599, 627, 647, 655, 676, 677, 691, 700, 732, 737, 756, 768], "ζ = 1/2": [72, 72, 81, 81, 106, 106, 109, 109, 117, 117, 124, 124, 141, 141, 164, 164, 169, 169, 183, 183, 195, 195, 222, 222, 225, 225, 233, 233, 264, 264, 305, 305, 307, 307, 322, 322, 328, 328, 348, 348, 377, 377, 399, 399, 413, 413, 422, 422, 441, 441, 454, 454, 491, 491, 521, 521, 555, 555, 569, 569, 620, 620, 650, 650, 678, 678, 688, 688, 737, 737, 758, 758]}, "(0, 0, ζ)": {"ζ = 0": [0, 0, 0, 63, 85, 97, 102, 103, 118, 137, 142, 146, 147, 150, 150, 158, 167, 168, 180, 190, 191, 211, 213, 214, 221, 229, 229, 268, 276, 276, 276, 291, 300, 304, 306, 312, 333, 334, 350, 364, 366, 374, 374, 398, 404, 421, 423, 435, 440, 450, 450, 458, 470, 487, 529, 532, 549, 557, 559, 562, 595, 610, 648, 674, 675, 677, 693, 718, 736, 739, 753, 756], "ζ = 1/4*": [30, 44, 62, 70, 84, 95, 104, 107, 118, 121, 139, 150, 154, 158, 162, 164, 166, 168, 174, 177, 192, 205, 210, 218, 223, 228, 233, 263, 267, 267, 282, 286, 289, 306, 310, 320, 332, 335, 352, 362, 364, 365, 387, 404, 405, 420, 422, 432, 445, 447, 447, 457, 474, 485, 532, 536, 550, 557, 557, 561, 593, 626, 635, 670, 674, 681, 687, 702, 744, 747, 754, 755], "ζ = 1/2": [53, 53, 82, 82, 89, 89, 108, 108, 124, 124, 133, 133, 160, 160, 162, 162, 171, 171, 186, 186, 190, 190, 207, 207, 232, 232, 241, 241, 262, 262, 282, 282, 292, 292, 326, 326, 334, 334, 351, 351, 362, 362, 402, 402, 415, 415, 426, 426, 442, 442, 453, 453, 480, 480, 537, 537, 553, 553, 557, 557, 608, 608, 657, 657, 673, 673, 691, 691, 752, 752, 754, 754]}}, "density_of_states": {"bin_width_cm-1": 40, "percent_of_modes": [0, 4, 8, 9, 9, 8, 5, 7, 7, 5, 7, 5, 3, 4, 3, 3, 5, 3, 5, 0]}, "mean_frequency_cm-1": 355, "mean_frequency_by_element_cm-1": {"Pr": 142, "Sb": 239, "O": 437}, "debye_temperature_of_the_mean_frequency_K": 680, "widest_gap_cm-1": 0, "zero_point_energy_meV_per_atom": 66.0, "vibrational_free_energy_meV_per_atom": {"50 K": 66, "100 K": 64, "200 K": 55, "298 K": 38, "600 K": -50, "1000 K": -221}, "vibrational_entropy_J_per_K_mol_atoms": {"50 K": 1.3, "100 K": 5.0, "200 K": 13.0, "298 K": 19.9, "600 K": 34.8, "1000 K": 47.0}, "isochoric_heat_capacity_J_per_K_mol_atoms": {"50 K": 3.0, "100 K": 8.0, "200 K": 15.2, "298 K": 19.1, "600 K": 23.1, "1000 K": 24.3}, "isochoric_specific_heat_at_298_K_J_per_g_K": 0.351, "mean_on_site_force_constant_N_per_m": {"Pr": 217, "Sb": 548, "O": 211}, "rms_displacement_along_one_axis_at_298_K_Å": {"Pr": 0.072, "Sb": 0.056, "O": 0.084}, "rms_displacement_along_one_axis_at_0_K_Å": {"Pr": 0.033, "Sb": 0.028, "O": 0.056}, "rms_displacement_by_axis_at_298_K_Å": {"Pr": {"a": 0.085, "b": 0.067, "c": 0.06}, "Sb": {"a": 0.059, "b": 0.057, "c": 0.053}, "O": {"a": 0.089, "b": 0.083, "c": 0.079}}}, "ground_state": {"method": "r²SCAN", "program": "our DFT code", "energy_above_hull_meV_per_atom": 0, "magnetic_order_without_4f_moments": "none"}, "notes_on_the_results": {"notes": ["The zone's boundary is listed only where a wave doubles the cell. The softest mode there has 49% of its kinetic energy on Pr, 32% on Sb and 19% on O. O moves furthest.", "The spectrum has no gap wider than 6 cm⁻¹.", "The remaining notes are on the crystal's structure and ground state.", "Only estimates put some other structures of this formula higher, so one may still be lower. They rest partly on a stored DFT result in our DFT code's r²SCAN+rVV10, shifted by a fit to the scale of our DFT code's r²SCAN, and partly on a structure that a learned potential relaxed, and DFT didn't."]}, "run_times": {"this_property": ["Our DFT code, r²SCAN single point (24 atoms, 64 k-points): 53 s on 4 vCPUs (Intel Xeon).", "Our DFT code, r²SCAN single point, 162 runs: from 10 s (24 atoms, 64 k-points) to 91 s (48 atoms, 32 k-points) on 16 vCPUs, summing to 77 min.", "Our DFT code, r²SCAN DFPT permittivity and Born charges with their ground state (24 atoms, 32 k-points, 256-point k-mesh for the field's response in a reduced basis): 7.1 min on 16 vCPUs (Intel Xeon).", "phonopy, phonon spectrum and thermal properties from given force constants (24 atoms): 6 s on 4 vCPUs (AMD EPYC).", "phonopy, phonon density of states from given force constants (24 atoms): 3 s on 4 vCPUs (AMD EPYC).", "phonopy, phonon dispersion from given force constants (24 atoms): 2 s on 4 vCPUs (AMD EPYC).", "Together these used 23 vCPU-hours."]}}